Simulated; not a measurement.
{"formula": "LiMnO2", "space_group": "Pmmn", "property": "effective masses", "method": {"name": "r²SCAN+U without spin–orbit coupling or phonons, as the bare bands' conductivity masses, averaged over each edge's carriers at 300 K", "program": "The DFT code and BoltzTraP2 26.3.1", "known_error": "We have no test on magnets, whose masses depend strongly on the functional and the U."}, "notes": ["A carrier's mass is the harmonic mean over directions.", "The distance to the next band is the least at one k-point, among the states within 0.1 eV of the edge.", "The masses are averaged over magnetic domains.", "The moments are held in their order, which a real crystal may have lost at 300 K. Another order, even of nearly the same energy, can halve or double a heavy mass.", "These masses can depend strongly on the U, and with the same U two codes differed by a quarter in one of our tests. Real carriers in such a crystal may hop as small polarons, which are left out.", "The remaining notes are on the crystal's structure and ground state.", "A real form can lie above another if it is made at high pressure or temperature. DFT can also misrank two forms, as r²SCAN puts rutile above anatase, and hcp Co above bcc.", "In our tests on oxides, the gap in r²SCAN with a U missed measured ones by 0.5 eV on average, and was about as often too wide as too narrow.", "r²SCAN+U can choose the wrong magnetic order, or give one to a crystal that really has none."], "caution": "Some of these results are doubtful; see the notes after them.", "structure": {"origin_choice": 2, "cell": {"a": 2.81, "b": 4.575, "c": 5.731}, "sites": [["Li", "2a", 0.25, 0.25, 0.1169], ["Mn", "2a", 0.25, 0.25, 0.6354], ["O", "2b", 0.25, 0.75, 0.1402], ["O", "2b", 0.25, 0.75, 0.6]], "relaxed_in": "r²SCAN+U (U = 1.7 eV on Mn)", "starting_structure": "a measured one from the Crystallography Open Database"}, "values": {"electron_mass_mₑ": 1.8, "electron_masses_by_direction_mₑ": {"along a": 0.81, "along c": 3.5, "along b": 8.2}, "electron_density_of_states_mass_mₑ": 3.9, "effective_density_of_conduction_states_at_300_K_per_cm3": 1.9e+20, "distance_to_the_next_conduction_band_of_its_spin_eV": 0.05, "hole_mass_mₑ": 1.1, "hole_masses_by_direction_mₑ": {"along b": 0.42, "along a": 2.3, "along c": 50}, "hole_density_of_states_mass_mₑ": 3.3, "effective_density_of_valence_states_at_300_K_per_cm3": 1.5e+20, "distance_to_the_next_valence_band_of_its_spin_eV": 0.45}, "ground_state": {"method": "r²SCAN+U", "program": "dft", "energy_above_hull_meV_per_atom": 10, "magnetic_order": "antiferromagnetic"}, "notes_on_the_results": {"notes": ["The gap of these bands, 1.86 eV, is well under HSE06's, 3.31, but HSE06 can overstate the gaps of such compounds, so either may be the nearer.", "The magnetic cell is twice as large as the crystal's primitive cell. That folds the bands, so the next band can be the same one, brought from another wavevector.", "The remaining notes are on the crystal's structure and ground state.", "The crystal lies 10 meV per atom above another structure of this formula, one built by analogy with a form of LiDyO₂, in space group P2_1/c."]}, "run_times": {"this_property": ["r²SCAN+U single point with band energies, 6 runs (16 atoms, 256 k-points, spin-polarised): from 11 s (bands at 2 k-points) to 27 s (bands at 295 k-points) on 16 vCPUs (AMD EPYC), summing to 2.0 min.", "BoltzTraP2, band interpolation and Boltzmann transport (16 atoms, 8 bands, 643 irreducible k-points): 11 s on 4 vCPUs (AMD EPYC).", "Together these used 33 vCPU-minutes."]}}